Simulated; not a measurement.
{"formula": "Rb7O2Br3", "space_group": "I4/mmm", "property": "relaxed structure and formation energy", "method": {"name": "r²SCAN+rVV10", "program": "dft"}, "notes": ["A learned potential took the relaxation's first steps, and DFT finished it. No distortion of lower symmetry was looked for, except any that an order of spins or orbitals brings, so the crystal may be unstable against one.", "The hull is built from a list of measured and predicted phases of these elements, in the same method. Most of those were relaxed by a learned potential and then loosely by DFT, which in a few left the potential's cell as it was.", "A label such as Rb1 counts that element's sites, in the structure's order.", "The formation energy is relative to bcc Rb, O₂ molecules and solid Br₂.", "Our list of phases has no other structure of this formula, so none was compared."], "caution": "Some of these results are doubtful; see the notes after them.", "values": {"formation_energy_eV_per_atom": -1.553, "energy_above_hull_meV_per_atom": 17, "cohesive_energy_eV_per_atom": 2.88, "band_gap_eV": 0.81, "gap_is_direct": true, "least_direct_gap_eV": 0.81, "density_g_per_cm3": 3.56, "volume_Å3_per_atom": 33.82, "magnetic_order": "none", "dimensions_of_bonding": 3, "is_polar": false, "nearest_neighbours_Å": {"Rb–O": 2.62, "Rb–Br": 3.49}, "neighbours": {"Rb1": "2 O at 2.75 Å (180° apart), 8 Rb at 3.78 Å and 4 Br at 3.82 Å [RbO₂Br₄ octahedron]", "Rb2": "1 O at 2.62 Å, 5 Br (1 at 3.49 and 4 at 3.84 Å) and 4 Rb at 3.84 Å [RbOBr₅ octahedron, uneven bonds, angles 85 to 95°]", "Rb3": "2 O at 2.70 Å (176° apart), 4 Br (2 at 3.61 and 2 at 3.78 Å) and 8 Rb (2 at 3.78, 4 at 3.82 and 2 at 3.84 Å) [RbO₂Br₄ octahedron, angles 86 to 97°]", "O": "6 Rb (1 at 2.62, 4 at 2.70 and 1 at 2.75 Å)", "Br1": "12 Rb (8 at 3.78 and 4 at 3.82 Å)", "Br2": "9 Rb (1 at 3.49, 4 at 3.61 and 4 at 3.84 Å)"}, "lowest_mixture_of_other_formulas": [{"formula": "Rb3OBr", "space_group": "Pnma", "share_of_atoms": 0.694, "formation_energy_eV_per_atom": -1.483, "structure_is_by_analogy": true}, {"formula": "Rb6OBr4", "space_group": "R-3c", "share_of_atoms": 0.306, "formation_energy_eV_per_atom": -1.77, "structure_is_from": "the Materials Project"}], "energy_above_that_mixture_meV_per_atom": 17}, "structure": {"cell": {"a": 5.403, "c": 27.801}, "sites": [["Rb", "2a", 0, 0, 0], ["Rb", "4e", 0, 0, 0.1933], ["Rb", "8g", 0, 0.5, 0.0952], ["O", "4e", 0, 0, 0.0989], ["Br", "2b", 0, 0, 0.5], ["Br", "4e", 0, 0, 0.3189]], "relaxed_in": "r²SCAN+rVV10", "before_relaxation": {"source": "a calculated one from the Open Quantum Materials Database", "space_group": "I4/mmm", "cell": {"a": 5.512, "c": 28.296}, "sites": [["Rb", "2a", 0, 0, 0], ["Rb", "4e", 0, 0, 0.1927], ["Rb", "8g", 0, 0.5, 0.0965], ["O", "4e", 0, 0, 0.099], ["Br", "2b", 0, 0, 0.5], ["Br", "4e", 0, 0, 0.3177]]}}, "notes_on_the_results": {"notes": ["The relaxed crystal is itself among the listed phases, one from OQMD.", "No moments survive from a start with parallel spins.", "The band gap is direct, at Γ.", "At its size, the gap in r²SCAN+rVV10 is typically 20 to 40% too narrow, by our tests, and can be under half the real one."], "on_the_method": {"known_error": "On compounds with a large volume per atom in our tests, it missed measured formation enthalpies by 0.06 eV per atom and volumes by 1.7% on average. Its competing phases and elements may have used any of our builds. Put on one zero, their energies agreed within 0.13 meV per atom in nine of ten, but about one magnetic run in fifty ended in another state."}}, "run_times": {"relaxation_and_ground_state": ["The learned potential PET-MAD, first guess at the structure, which DFT may not use (12 atoms): 13 s on 4 vCPUs (AMD EPYC).", "r²SCAN+rVV10 single point, 2 runs (12 atoms): 9 s (25 k-points, spin-polarised) and 11 s (100 k-points) on 4 vCPUs (Intel Xeon).", "r²SCAN+rVV10 relaxation (12 atoms, 49 k-points, 7 steps): 11 s on 16 vCPUs (Intel Xeon).", "r²SCAN+rVV10 single point with band energies (12 atoms, 64 k-points, bands at 51 k-points): 8 s on 16 vCPUs (Intel Xeon).", "r²SCAN+rVV10 single point with band energies (12 atoms, 64 k-points, bands at 8 k-points): 11 s on 4 vCPUs (Intel Xeon).", "Together these used 8.0 vCPU-minutes."]}}